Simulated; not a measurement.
{"formula": "Y5In2Bi2", "space_group": "Cmce", "property": "magnetic ordering temperature, exchange couplings and magnons", "method": {"name": "r²SCAN linear response, with a classical Monte Carlo", "program": "The DFT code and UppASD 6.0.2"}, "notes": ["The spins are turned slightly, with all the electrons free to relax, and the energy is mapped on E = −Σ J e·e over pairs of unit vectors, so a positive J favours parallel spins.", "The Curie–Weiss temperature is much rougher than an ordering temperature, and can have the wrong sign where couplings compete.", "A coupling's neighbours are the number of such pairs that an atom of its first site has, on average.", "An element's sites are numbered as they come in the structure.", "The values leave out spin–orbit coupling."], "caution": "Some of these results are doubtful; see the notes after them.", "structure": {"cell": {"a": 15.693, "b": 8.171, "c": 8.174}, "sites": [["Y", "4a", 0, 0, 0], ["Y", "16g", 0.1327, 0.1689, 0.333], ["In", "8f", 0, 0.1289, 0.6284], ["Bi", "8d", 0.2053, 0, 0]], "relaxed_in": "r²SCAN+rVV10", "starting_structure": "a calculated one from the Alexandria database"}, "values": {"curie_temperature_K": 56, "mean_field_temperature_K": 67, "curie_weiss_temperature_K": 67, "model_keeps_the_order": true, "magnon_bandwidth_meV": 240, "spin_wave_stiffness_meV_Å2": 855, "exchange_stiffness_pJ_per_m": 1.2, "mean_spins_with_what_they_induce_μB": {"Y1": 0.26, "Y2": 0.17}, "chief_couplings": [{"pair": "Y1–Y2", "distance_Å": 3.68, "neighbours": 4, "J_meV": 1.64}, {"pair": "Y1–Y2", "distance_Å": 3.7, "neighbours": 4, "J_meV": 1.6}, {"pair": "Y2–Y2", "distance_Å": 3.88, "neighbours": 1, "J_meV": 2.73}, {"pair": "Y2–Y2", "distance_Å": 3.92, "neighbours": 1, "J_meV": 0.6}, {"pair": "Y2–Y2", "distance_Å": 4.17, "neighbours": 1, "J_meV": 1.55}, {"pair": "Y2–Y2", "distance_Å": 5.69, "neighbours": 1, "J_meV": 1.58}]}, "ground_state": {"method": "r²SCAN+rVV10", "program": "dft", "energy_above_hull_meV_per_atom": 0, "magnetic_order": "ferromagnetic", "kind_of_order_is_decided_in_this_method": false}, "notes_on_the_results": {"notes": ["No d or f shell in it has a moment of over 0.25 μB, so the model takes the atoms with the largest moments for its spins. Such moments needn't act as rigid spins, so its temperatures may be far off.", "In this calculation it is a metal.", "All of one atom's couplings add up to: Y1 +23.2, Y2 +15.3 meV. The model fades them out between 12 and 24 Å, and each sum is of the faded ones, though the chief couplings are given whole. Couplings that aren't listed change these sums markedly.", "In the model this order is stable against every small turn, so no spiral, canting or other order lies lower.", "Moments this small change their size as they turn, which the model leaves out, so the temperatures may be wrong by a factor of two or more.", "The magnons are from linear spin-wave theory without anisotropy. Their stiffness is the geometric mean of three principal values that run from 380 to 1400 meV Å². The higher magnons would be broadened by the electrons' spin flips. The model holds these small moments at a fixed size, so its magnons may be far off.", "The response is on a k-mesh of 216 points, with a smearing of 0.1 eV.", "A metal's distant couplings converge slowly. In our test on 142 metals of up to 16 atoms, by the force theorem, a k-mesh 1.5 times as fine, with the couplings faded out by 36 Å, changed the mean-field temperature by a median 1%. It changed those stiffnesses and magnon speeds that we would give as values by a median 3%, and one in ten by over 14%, and it reversed the order's stability against small turns in 9 of the metals.", "The remaining notes are on the crystal's structure and ground state.", "The magnetic order is undecided, since a rougher run with opposed spins, which are slight within the atomic spheres, ended near or below parallel spins and wasn't followed up. DFT often gives a metal weak moments that the real one lacks, so this one's may not be real."]}, "run_times": {"this_property": ["r²SCAN single point (18 atoms, 36 k-points, spin-polarised, light settings): 22 s on 4 vCPUs (AMD EPYC).", "r²SCAN single point with exchange couplings (18 atoms, 216 k-points, spin-polarised): 30 min on 16 vCPUs (Intel Xeon).", "UppASD, classical Heisenberg Monte Carlo temperature scan with the model's ground state and spin waves (10 spins and 5,494 couplings per cell, supercells of some thousands of spins): 7.5 min on 2 vCPUs (AMD EPYC).", "Together these used 8.2 vCPU-hours."]}}